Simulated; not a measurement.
{"formula": "ScZrPd2", "space_group": "P4/mmm", "property": "orbital make-up of the electronic states", "method": {"name": "r²SCAN, with Löwdin's projections of the states", "program": "our DFT code", "known_error": "In our tests on 61 crystals, our DFT code and VASP agreed within 0.05 eV on a centre and 1 point on a share nine times in ten, but another choice of orbitals often changes a share by 10 to 60% of itself, and typically moves a centre by 0.1 eV, or by 0.3 for an early metal's d and 0.7 for a metal's p."}, "notes": ["Our DFT code projects the states on free atoms' orbitals, made orthogonal by Löwdin's method, and our own script averages over energy, so counts and shares are approximate.", "A shell's centre is the mean energy of the middle 80% of its filled states, over all its element's atoms, and its marks are the means around their 10% and 90% points. Its count includes its share of the bonds, so a formally empty shell has one too.", "Energies are from the Fermi level, and states are counted down to −12 eV, or −17 for Sc 3d and Zr 4d. A shell may have gaps between its marks, so its centre is a mean and needn't be a level. Weight in a distant band can pull a mark far out, and the centre too.", "Densities of states are of both spins, and are converged to about 5%, except beside narrow peaks and in dips. Those at the Fermi level are averaged over about 0.1 eV, so beside a steep edge they take in its tail.", "The rest of the states lies in shells that aren't named, such as most elements' outer s, or in no orbital, as between the atoms. Most metals' empty p shells aren't projected on, so their neighbours' counts and shares take in part of that weight.", "The d shell of Sc is wide enough to take in part of the neighbours' states, so its weight in the filled states and at the Fermi level can be too high."], "caution": "The crystal's structure or ground state is in some doubt; see the notes after the results.", "values": {"filled_shells": {"Sc 3d": {"electrons_per_atom": 1.7, "centre_eV": -2.54, "lower_mark_eV": -4.6, "upper_mark_eV": -0.3}, "Zr 4d": {"electrons_per_atom": 2.9, "centre_eV": -2.22, "lower_mark_eV": -4.7, "upper_mark_eV": -0.2}, "Pd 4d": {"electrons_per_atom": 9.2, "centre_eV": -3.73, "lower_mark_eV": -4.7, "upper_mark_eV": -2.4}}, "states_at_the_fermi_level_per_eV_per_atom": 0.82, "mean_states_per_eV_per_atom_in_ranges_from_the_fermi_level": {"−1.5 to 0 eV": 0.6, "−0.3 to 0 eV": 0.83, "0 to 0.3 eV": 0.85, "0 to 1.5 eV": 1.03}, "shares_at_the_fermi_level_percent": {"Zr 4d": 43, "Sc 3d": 22, "Pd 4d": 15, "the rest": 20}, "states_at_the_fermi_level_per_eV_per_atom_of_its_element": {"Sc 3d": 0.72, "Zr 4d": 1.4, "Pd 4d": 0.25}}, "structure": {"cell": {"a": 3.238, "c": 6.939}, "sites": [["Sc", "1a", 0, 0, 0], ["Zr", "1b", 0, 0, 0.5], ["Pd", "2h", 0.5, 0.5, 0.2363]], "relaxed_in": "r²SCAN", "starting_structure": "a calculated one from the Alexandria database"}, "ground_state": {"method": "r²SCAN", "program": "our DFT code", "energy_above_hull_meV_per_atom": 57, "magnetic_order": "antiferromagnetic", "kind_of_order_is_decided_in_this_method": false}, "notes_on_the_results": {"notes": ["Within 1.5 eV of the Fermi level the density of states, per eV and atom and averaged over about 0.1 eV, is highest (1.42) at +1.15 eV. Within 1.5 eV of the Fermi level it is lowest (0.40) at −1.00 eV.", "The remaining notes are on the crystal's structure and ground state.", "The magnetic order is undecided, since the lowest states are too close to rank with confidence. DFT often gives a metal weak moments that the real one lacks, so this one's may not be real."]}, "run_times": {"this_property": ["Our DFT code, r²SCAN single point with density of states (8 atoms, 363 k-points, 2,000-point k-mesh for the density of states, spin-polarised): 21 s on 16 vCPUs (Intel Xeon)."]}}